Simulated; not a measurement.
{"formula": "Ag2SeO3", "space_group": "P2_1/c", "property": "point defect", "of": {"defect": "interstitial O"}, "method": {"name": "HSE06 supercell at one k-point, with the atoms held where r²SCAN left them after a search in PBEsol, and corrected for its size", "program": "VASP 6.6.1, with our DFT code for the band gap and the permittivities, and pydefect 0.10.1 for the correction", "known_error": "This sort of defect wasn't checked systematically, but donors' levels deeper than 0.1 eV were 0.3 eV from measured ones on average, and anion vacancies' 0.5 eV."}, "notes": ["Charges from 0 to −2 were calculated, in a supercell of 96 atoms whose images lie 11.9 Å apart. There, at one mean-value k-point, away from Γ, VASP relaxed ten defect structures with PBEsol, and then, with r²SCAN, the best at each charge that the defect held. A relaxation stops, often at its first step in the second functional, once it is predicted to gain under 4 meV more in the first or 8 meV in the second, and that gain is counted. One that runs out of steps may have up to 50 meV left. The size correction (after Kumagai and Oba) uses a static permittivity of 8.4 to 11.7 by axis.", "Only its likeliest places were calculated, so a lower one may have been missed. Only the nearest neighbours are listed, so longer bonds may be left out.", "The remaining notes are on the crystal's structure and ground state.", "r²SCAN puts Cu's and Ag's filled d levels too high, so such a compound's gap is typically 0.8 to 1.5 eV too narrow, and can close."], "caution": "Some of these results are doubtful; see the notes after them.", "structure": {"cell": {"a": 4.821, "b": 10.358, "c": 6.986, "beta": 89.7}, "sites": [["Ag", "4e", 0.2293, 0.0848, 0.1271], ["Ag", "4e", 0.2217, 0.7492, 0.0965], ["Se", "4e", 0.2515, 0.0924, 0.6578], ["O", "4e", 0.1034, 0.6064, 0.8557], ["O", "4e", 0.2739, 0.5347, 0.313], ["O", "4e", 0.3124, 0.2186, 0.812]], "relaxed_in": "r²SCAN", "starting_structure": "a calculated one from the Materials Project"}, "values": {"host_band_gap_eV": 3.35, "stable_charges": [0, -2], "further_charges_may_be_stable": true, "transition_levels": [{"charges": "0/-2", "above_valence_band_eV": 2.72, "below_conduction_band_eV": 0.63}]}, "ground_state": {"method": "r²SCAN", "program": "our DFT code", "energy_above_hull_meV_per_atom": 0, "magnetic_order": "none"}, "notes_on_the_results": {"notes": ["VASP then ran HSE06 on four of the defect's structures and on the perfect cell, with the atoms held. Those are the states that were stable in r²SCAN or might become so, and the hybrid hasn't tested any other charge. The valence-band top is the perfect cell's highest level, moved by r²SCAN's step from its k-point to the true top, and the gap of 3.3 eV is HSE06's by our DFT code.", "As the Fermi level rises through the gap, the defect's charge goes from 0 to −2. (0/−2) lies 2.72 eV above the valence-band top and 0.63 eV below the conduction-band bottom. It takes more than one electron at once (negative U), and there the charge −1 lies 0.61 eV higher. No positive state was found to be stable in the gap.", "Counting from the valence-band top, the study from r²SCAN's energies, in the same gap, has (0/−2) at 2.47 eV.", "At a charge of −2, it has 1 Se at 1.67 Å and 1 Ag at 2.25 Å, and one O atom has moved 1.3 Å away from it. At a charge of 0, it has 1 Se at 1.62 Å.", "At a charge of −2, HSE06 leaves a force of 1.3 eV/Å, net of any in the perfect cell, on an atom, so that state might gain up to some tenths of an eV by relaxing.", "At a charge of −2 at least one starting structure didn't settle, or rearranged the whole cell, and is left out. No run was made at a positive charge, since the search stops where PBEsol shows no level of the defect's own for more holes, so such a state isn't ruled out.", "HSE06 often makes so wide a gap too narrow, by a few tenths of an eV or, in the widest, by over 2 eV, so levels may lie further from one edge or both than is given, and one just inside the true gap may be missed."]}, "run_times": {"this_property": ["Our DFT code, r²SCAN single point (24 atoms, 36 k-points): 17 s on 4 vCPUs (AMD EPYC).", "Our DFT code, HSE06 single point with band energies (24 atoms, 45 k-points, bands at 3 k-points): 5.8 min on 16 vCPUs (AMD EPYC).", "Our DFT code, r²SCAN single point with band energies (24 atoms, 72 k-points, bands at 4 k-points): 13 s on 16 vCPUs (AMD EPYC).", "Our DFT code, r²SCAN DFPT Γ-point phonons, permittivity and Born charges with their ground state (24 atoms, 48 k-points, further k-points of its own for the field's response): 2.4 min on 16 vCPUs (AMD EPYC).", "pydefect, finite-size charge corrections, 16 runs: 2 to 6 s each on 4 vCPUs (AMD EPYC), summing to 52 s.", "Its runs, timed or not, include those on the perfect crystal, and the semilocal search for the defect's structures."]}}